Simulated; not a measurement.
{"formula": "VWMo2", "space_group": "Fm-3m", "property": "surface energy and work function", "of": {"face": "(1 1 1)", "terminations": ["Mo, with W at 0.90 Å beneath it as cut", "V, with Mo at 0.90 Å beneath it as cut"]}, "method": {"name": "r²SCAN on a slab", "program": "dft", "known_error": "In our r²SCAN tests, work functions were 0.2 eV too low on average and up to 0.7 (37 faces of 16 crystals), and five elements' mean surface energies within 21% of measurement; compounds' are untested."}, "notes": ["The surface stress is rough: in our test on one face of a metal, it went from 0.8 to 1.9 N/m with the mesh and the thickness.", "The cut breaks 23.8 V–Mo (2.70 Å), 17.9 Mo–Mo (3.11 Å), 17.9 V–W (3.11 Å) and 11.9 W–Mo (2.70 Å) bonds per nm², for the two new faces together.", "The slab's two sides differ, so its energy and stress are their means, and any pair of numbers is in the order of the terminations.", "The slab is bare and stoichiometric. A learned potential (PET-OMat) chose its cut and starting positions, from which r²SCAN relaxed it, with its middle held. A reconstruction may have been missed, and no other thickness was tried.", "The values leave out spin–orbit coupling."], "values": {"mean_surface_energy_J_per_m2": 3.44, "work_function_eV": [3.98, 3.83], "mean_tensile_surface_stress_averaged_over_directions_N_per_m": 1.2, "outer_atoms_move_out_from_slab_middle_A": [{"Mo": -0.23}, {"V": -0.29}]}, "structure": {"cell": {"a": 6.227}, "sites": [["V", "4a", 0, 0, 0], ["W", "4b", 0.5, 0.5, 0.5], ["Mo", "8c", 0.25, 0.25, 0.25]], "relaxed_in": "r²SCAN", "starting_structure": "a calculated one from the Open Quantum Materials Database", "slab": {"atoms": 16, "thickness_A": 14.4, "surface_cell": {"a": 4.4, "b": 4.4, "gamma": 120.0}}}, "ground_state": {"method": "r²SCAN", "program": "dft", "energy_above_hull_meV_per_atom": 0, "magnetic_order": "none"}, "notes_on_the_results": {"notes": ["Another cut of this face gives 3.44 J/m²."]}, "run_times": {"this_property": ["The learned potential PET-OMat, first guess at the structure, which DFT may not use (4 atoms): 9 s on 4 vCPUs (AMD EPYC).", "The learned potential PET-OMat, screening and relaxations of candidate slabs, 3 runs (at most 112 atoms): from 22 s (1 face) to 56 s (8 faces) on 16 vCPUs, summing to 1.8 min.", "r²SCAN relaxation in a fixed cell, 5 runs (cell with vacuum): from 31 s (20 atoms, 81 k-points, 4 steps) to 94 s (40 atoms, 45 k-points, 8 steps) on 16 vCPUs (Intel Xeon), summing to 4.5 min.", "r²SCAN single point, 6 runs: from 37 s (8 atoms, 1,911 k-points) to 2.1 min (40 atoms, 91 k-points, cell with vacuum) on 16 vCPUs, summing to 5.9 min.", "r²SCAN single point, 4 runs: from 42 s (4 atoms, 3,211 k-points) to 81 s (4 atoms, 3,510 k-points) on 4 vCPUs (Intel Xeon), summing to 4.0 min.", "Together these used 3.5 vCPU-hours.", "These runs were for 5 cuts of its faces together."]}}